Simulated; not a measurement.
{"formula": "La2AsO2", "space_group": "I4/mmm", "property": "plasma frequency and Fermi velocity", "method": {"name": "r²SCAN", "program": "The DFT code and BoltzTraP2 26.3.1", "known_error": "In our tests on 28 metals, its plasma frequencies missed the measured ones by 13% in the median and were mostly too high, most of all in the magnets Fe and FeSn, at 1.7 and 2.6 times the measured."}, "notes": ["BoltzTraP2 interpolated the bands from 8846 irreducible k-points. The sums over the Fermi surface are at 300 K, without spin–orbit coupling. The plasma frequency is Drude's, unscreened. All electrons are taken to have one mean free path λ, which isn't calculated. Correlations that make electrons heavier are left out."], "caution": "Some of these results are doubtful; see the notes after them.", "values": {"plasma_frequency_eV": 3.64, "rms_fermi_velocity_1e5_m_per_s": 7.18, "resistivity_times_mean_free_path_1e-16_ohm_m2": 26.6, "lowest_plasma_frequency_eV": 0.18, "highest_plasma_frequency_eV": 4.46, "resistivity_times_mean_free_path_along_best_axis_1e-16_ohm_m2": 17.7, "resistivity_times_mean_free_path_along_worst_axis_1e-16_ohm_m2": null}, "structure": {"cell": {"a": 3.987, "c": 13.525}, "sites": [["La", "4e", 0, 0, 0.3429], ["As", "2a", 0, 0, 0], ["O", "4d", 0, 0.5, 0.25]], "relaxed_in": "r²SCAN", "starting_structure": "a calculated one from the Alexandria database"}, "ground_state": {"method": "r²SCAN", "program": "dft", "energy_above_hull_meV_per_atom": 73, "magnetic_order": "none"}, "notes_on_the_results": {"notes": ["The plasma frequency is 4.46 eV in the ab plane and 0.18 along c, with a root mean square of 3.64. On their own k-mesh, these sums have 0.21 states per eV and atom at the Fermi level.", "The resistivity times λ is 17.7 × 10⁻¹⁶ Ω m² in the ab plane and 10000 along c, with a harmonic mean of 26.6. A product of over 999 isn't given as a value, since it is only rough, and the k-mesh's noise can make it far too low.", "A plasma frequency under 0.2 eV may be mostly the k-mesh's noise."]}, "run_times": {"this_property": ["r²SCAN single point with band energies, 7 runs (5 atoms, 400 k-points): from 17 s (bands at 87 k-points) to 30 s (bands at 320 k-points) on 4 vCPUs (Intel Xeon), summing to 3.0 min.", "r²SCAN single point with band energies, 10 runs (5 atoms, 400 k-points): from 10 s (bands at 525 k-points) to 21 s (bands at 1,580 k-points) on 16 vCPUs (Intel Xeon), summing to 2.6 min.", "BoltzTraP2, band interpolation and Boltzmann transport, 5 runs (5 atoms, 2 bands): from 5 s (87 irreducible k-points) to 1.8 min (3,159 irreducible k-points) on 4 vCPUs (AMD EPYC), summing to 2.3 min.", "BoltzTraP2, band interpolation and Boltzmann transport (5 atoms, 2 bands, 8,846 irreducible k-points): 8.3 min on 32 vCPUs (AMD EPYC).", "Together these used 5.5 vCPU-hours."]}}